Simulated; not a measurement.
{"formula": "MgRh8", "space_group": "I4/mmm", "property": "plasma frequency and Fermi velocity", "method": {"name": "r²SCAN", "program": "The DFT code and BoltzTraP2 26.3.1", "known_error": "In our tests on 28 metals, its plasma frequencies missed the measured ones by 13% in the median and were mostly too high, most of all in the magnets Fe and FeSn, at 1.7 and 2.6 times the measured."}, "notes": ["BoltzTraP2 interpolated the bands from 2730 irreducible k-points. The sums over the Fermi surface are at 300 K, without spin–orbit coupling. The plasma frequency is Drude's, unscreened. All electrons are taken to have one mean free path λ, which isn't calculated. Correlations that make electrons heavier are left out.", "These are the figures of the magnetic order that is given, and can change much with that order."], "caution": "The crystal's structure or ground state is in some doubt; see the notes after the results.", "structure": {"cell": {"a": 8.126, "c": 3.82}, "sites": [["Mg", "2a", 0, 0, 0], ["Rh", "8h", 0.3298, 0.3298, 0], ["Rh", "8i", 0.3346, 0, 0]], "relaxed_in": "r²SCAN", "starting_structure": "a calculated one from the Open Quantum Materials Database"}, "values": {"plasma_frequency_eV": 4.39, "rms_fermi_velocity_1e5_m_per_s": 2.78, "resistivity_times_mean_free_path_1e-16_ohm_m2": 8.0, "lowest_plasma_frequency_eV": 4.28, "highest_plasma_frequency_eV": 4.61, "resistivity_times_mean_free_path_along_best_axis_1e-16_ohm_m2": 7.01, "resistivity_times_mean_free_path_along_worst_axis_1e-16_ohm_m2": 8.61, "spin_polarisation_of_current_percent": 23}, "ground_state": {"method": "r²SCAN", "program": "dft", "energy_above_hull_meV_per_atom": 78, "magnetic_order": "ferromagnetic", "kind_of_order_is_decided_in_this_method": false}, "notes_on_the_results": {"notes": ["The plasma frequency is 4.28 eV in the ab plane and 4.61 along c, with a root mean square of 4.39.", "The resistivity times λ is 8.61 × 10⁻¹⁶ Ω m² in the ab plane and 7.01 along c, with a harmonic mean of 8.00.", "The mean plasma frequency is 3.45 eV for the majority spin and 2.72 eV for the minority spin, which add in squares. In these sums the two spins have 0.61 and 0.73 states per eV and atom, with root-mean-square velocities of 3.22 and 2.34 × 10⁵ m/s. With one relaxation time, the current's spin polarisation is 23%, in favour of the majority spin.", "The remaining notes are on the crystal's structure and ground state.", "The magnetic order is undecided, since the lowest states are too close to rank with confidence. DFT often gives a metal weak moments that the real one lacks, so this one's may not be real.", "The ground state leaves out spin–orbit coupling, which is strong on Rh, and can change or remove the moments, and with them the order and any gap."]}, "run_times": {"this_property": ["r²SCAN single point with band energies, 16 runs (9 atoms, 648 k-points, spin-polarised): from 15 s (bands at 159 k-points) to 37 s (bands at 455 k-points) on 16 vCPUs (AMD EPYC), summing to 6.4 min.", "BoltzTraP2, band interpolation and Boltzmann transport, 5 runs (9 atoms, 28 bands): from 7 s (159 irreducible k-points) to 68 s (2,730 irreducible k-points) on 4 vCPUs (AMD EPYC), summing to 1.9 min.", "Together these used 1.8 vCPU-hours."]}}